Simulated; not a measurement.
{"formula": "Fe7Ge", "space_group": "I4/mmm", "property": "magnetic moments under pressure", "method": {"name": "r²SCAN, from cells of slightly less and more volume with the shape and atoms relaxed, at 0 K", "program": "dft", "known_error": "In our tests of r²SCAN on three strongly magnetic metals, the net moment's fall with pressure was within 12% of the measured one in two of them, but three times too small in YFe₂, and in 29 crystals whose d ln m/d ln V was 1 or more, another meta-GGA found no magnetic order in half, and typically differed by a factor of two in the rest."}, "notes": ["The remaining notes are on the crystal's structure and ground state.", "r²SCAN puts the magnetic metals Cr, Fe and Co too low in energy beside many of their compounds, so one that has been made can seem unstable, most of all where that element is among its competing phases.", "r²SCAN can give a metal moments that are too large, or that the real one lacks, and can choose the wrong order."], "caution": "Some of these results are doubtful; see the notes after them.", "values": {"log_moment_slope_with_log_volume": 0.61, "hydrostatic_bulk_modulus_GPa": 158}, "structure": {"cell": {"a": 3.524, "c": 15.64}, "sites": [["Fe", "2a", 0, 0, 0], ["Fe", "4e", 0, 0, 0.2478], ["Fe", "8g", 0, 0.5, 0.1233], ["Ge", "2b", 0, 0, 0.5]], "relaxed_in": "r²SCAN", "starting_structure": "a calculated one from the Alexandria database"}, "ground_state": {"method": "r²SCAN", "program": "dft", "energy_above_hull_meV_per_atom": 66, "magnetic_order": "ferromagnetic"}, "notes_on_the_results": {"notes": ["With 2% less and more volume (steps of 0.02 in ln V), and the shape and atoms relaxed, in the same magnetic order, the pressure changes by +3.35 and −2.98 GPa, which is a bulk modulus of 158 GPa. Each 1% of volume changes a by 0.31% and c by 0.38%.", "The integral of the spin density's size, which is 2.57 μB per atom, changes by −1.20% when squeezed and by +1.26% when stretched, so d ln m/d ln V is 0.61. The net moment changes by −0.198 and +0.218 μB per formula unit.", "In this method a strain lowers the structure's energy, so it is mechanically unstable, and these results are for it with its symmetry kept."]}, "run_times": {"this_property": ["r²SCAN relaxation in a fixed cell, 7 runs (8 atoms, 1,125 k-points, spin-polarised): from 12 s (1 step) to 19 s (3 steps) on 16 vCPUs (AMD EPYC), summing to 1.9 min."]}}